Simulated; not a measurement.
{"material": "P6₃/mmc Ti₃AlC₂(0001) on Fm-3m ScS(100)", "family": "joints between two conductors", "design": {"substrate": "ScS", "film": "Ti3AlC2", "fit": 1}, "method": "One abrupt interface between two stoichiometric slabs in vacuum, at 0 K, with the film strained to the substrate. Indices are on the axes of each space group's standard setting. Each crystal was relaxed beforehand in r²SCAN+rVV10 in VASP. The learned potential PET-MAD ranked its faces and endings, and with D3 chose the arrangement, and but for magnetic metals and some other magnets set the film's thinning and inner displacements and each slab's far face, which DFT holds as they are. r²SCAN+rVV10 in our DFT code (PAW, 480 eV, dipole correction) relaxed up to 6 Å on each side of the interface, and the same atoms of each slab alone, for up to three pairs of endings. The values are those of the pair with the highest work of separation less the cost of its two cuts, which is the potential's less what the bare slabs gain in DFT.", "check_against_measurements": {"summary": "The works were compared with published values for 30 pairs. The 6 pairs of solid elements, whose values rest on estimated surface energies, were 0.27 J/m² off (root mean square), but the 24 of a metal on a carbide, nitride or boride, mostly measured as liquid drops and then raised by 28% (the median by which the solid metals' calculated surface energies exceed their liquids' measured surface tensions), were 1.3 J/m² too high on average, and their differences hardly beat predicting none (1.15 against 1.26 J/m²). The work functions of 41 faces, nearly all of elements, were 0.31 eV off, and 0.11 eV too low on average. Works between other compounds, and the distance, are unchecked. About a fifth of the library was added after this comparison: most of its magnets, ordered alloys and semimetals, every crystal of over 24 atoms, and those with Pr, Nd or a noble gas.", "properties": {"work of separation": {"bar": "missed, with an error in a change of 1.18 J/m², against a bar of 0.45 and 1.44 for predicting no change", "least_change_taken_as_resolved": "1.45 J/m²"}, "contact potential": {"bar": "missed, with an error in a change of 0.41 eV, against a bar of 0.30 and 0.82 for predicting no change", "least_change_taken_as_resolved": "0.45 eV"}}}, "warnings": ["Nothing tests how far the two crystals would react in time, or whether this interface could be grown. Other faces, endings or oxygen contents can give very different values."], "substrate": {"formula": "ScS", "space_group": "Fm-3m", "lattice_lengths_A": [5.205, 5.205, 5.205], "face": "(100)", "cells_in_the_ending": 1, "outer_planes_before_relaxing": "ScS, ScS at 2.6 Å", "on_the_relaxed_bare_face": "each element's outermost atom lies at a depth of 0.0 Å for S and 0.3 Å for Sc", "bare_work_function_eV": 2.74}, "film": {"formula": "Ti3AlC2", "space_group": "P6_3/mmc", "lattice_lengths_A": [3.067, 3.067, 18.604], "face": "(0001)", "cells_in_the_ending": 1, "outer_planes_before_relaxing": "Ti, C at 1.1 Å, Ti at 2.4 Å", "on_the_relaxed_bare_face": "each element's outermost atom lies at a depth of 0.0 Å for Ti, 1.0 Å for C and 7.0 Å for Al", "note": "The lattice lengths are the unstrained crystal's, and the bare levels the strained film's.", "bare_work_function_eV": 4.81}, "fit": "5 cells of Ti₃AlC₂(0001) on 3 of ScS(100), with [1-100] along [001], in 40.6 Å² and 90 atoms; the film is strained by +1.8% and −2.0% in the plane and +0.2% along its normal", "values": {"work_of_separation_J_per_m2": 2.52, "shortest_distance_across_A": 2.55, "contact_potential_eV": 2.07}, "standard_errors": {}, "definitions": {"work_of_separation_J_per_m2": "The energy to part the interface into two relaxed slabs, with the film still strained.", "shortest_distance_across_A": "The shortest distance between an atom of the substrate and one of the film.", "contact_potential_eV": "The film's work function less the substrate's, on the bare faces that join."}, "search": ["the learned potential PET-MAD, with D3's dispersion, relaxed 32 placings of 2 pairs of endings, and has a work of separation of 2.80 J/m² for this one", "ScS ends, before relaxing and in one cell of its face, in ScS, ScS at 2.6 Å", "Ti₃AlC₂ ends, before relaxing and in one cell of its face, in Ti, C at 1.1 Å, Ti at 2.4 Å"], "other_endings": ["in the same DFT with Ti₃AlC₂ ending in Al, Ti at 2.3 Å, which ranks 1.38 J/m² behind: contact potential +1.64 eV and work of separation 1.14 J/m², with a bare work function of 4.38 eV for Ti₃AlC₂ and Al–Sc nearest across (its joined cell's furthest atom, of Sc, moved 0.25 Å)"], "bonding": "shortest distance across 2.55 Å (Ti–S, the film's atom first); contacts within 1.17 times their covalent radii and 0.7 Å of both atoms' shortest: Ti–S 17.2 per nm² at 2.55–2.86 Å, Ti–Sc 17.2 per nm² at 2.96–3.40 Å", "structure": {"cell_A": [[3.68, 3.68, 0.0], [-7.361, 3.68, 0.0], [0.0, 0.0, 43.2]], "symbols": "Sc S Sc S Sc S Sc S Sc S Sc S Sc S Sc S Sc S Sc S Sc S Sc S Sc S Sc S Sc S Al Ti C Ti C Ti Al Ti C Ti C Ti Al Ti C Ti C Ti Al Ti C Ti C Ti Al Ti C Ti C Ti Al Ti C Ti C Ti Al Ti C Ti C Ti Al Ti C Ti C Ti Al Ti C Ti C Ti Al Ti C Ti C Ti", "substrate_atoms": 30, "positions_from_the_learned_potential_A": [[-3.68, 3.68, 7.33], [-1.84, 5.52, 7.02], [-1.84, 5.52, 9.71], [-3.68, 3.68, 9.79], [-3.68, 3.68, 12.33], [-1.84, 5.52, 12.33], [-1.83, 5.52, 15.05], [-3.68, 3.68, 14.85], [-3.67, 3.71, 17.31], [-1.82, 5.54, 17.69], [-3.68, 7.36, 7.33], [-5.52, 5.52, 7.02], [-5.52, 5.52, 9.71], [-3.68, 7.36, 9.79], [0.0, 0.0, 12.33], [-5.52, 5.52, 12.33], [1.84, 1.85, 15.05], [-7.36, 3.68, 14.85], [-7.33, 3.7, 17.32], [-5.49, 5.54, 17.69], [-0.0, 3.68, 7.33], [-1.84, 1.84, 7.02], [-1.84, 1.84, 9.71], [-0.0, 3.68, 9.79], [0.0, 3.68, 12.33], [-1.84, 1.84, 12.33], [-1.83, 1.84, 15.07], [0.0, 3.68, 14.86], [0.0, 3.67, 17.32], [-1.88, 1.83, 17.87], [0.8, 2.42, 36.18], [2.05, 3.67, 33.94], [0.33, 4.16, 32.85], [0.82, 2.45, 31.57], [2.05, 3.67, 30.28], [0.34, 4.17, 29.2], [0.84, 2.46, 26.91], [0.34, 4.17, 24.63], [2.05, 3.67, 23.56], [0.82, 2.45, 22.26], [0.32, 4.15, 20.99], [2.01, 3.67, 19.85], [-1.4, 4.63, 36.18], [-3.84, 2.2, 33.94], [-1.88, 6.37, 32.85], [-1.38, 4.65, 31.57], [-3.84, 2.2, 30.28], [-1.87, 6.38, 29.2], [-1.37, 4.66, 26.91], [-1.87, 6.38, 24.63], [-3.84, 2.2, 23.56], [-1.38, 4.65, 22.26], [-1.87, 6.37, 20.97], [-3.84, 2.14, 19.85], [-2.14, 1.69, 36.18], [-0.9, 2.93, 33.94], [-2.61, 3.43, 32.85], [-2.12, 1.71, 31.57], [-0.89, 2.94, 30.28], [-2.6, 3.43, 29.2], [-2.11, 1.72, 26.91], [-2.6, 3.43, 24.63], [-0.89, 2.93, 23.56], [-2.13, 1.7, 22.27], [-2.64, 3.43, 20.97], [-0.95, 2.89, 19.98], [-3.61, 6.84, 36.18], [-6.05, 4.4, 33.94], [-0.4, 1.22, 32.85], [-3.59, 6.86, 31.57], [-6.04, 4.41, 30.28], [-0.4, 1.22, 29.2], [-3.58, 6.87, 26.91], [-0.4, 1.22, 24.63], [-6.04, 4.41, 23.56], [-3.6, 6.87, 22.26], [-0.4, 1.19, 20.98], [-6.02, 4.42, 19.92], [-4.35, 3.89, 36.18], [-3.11, 5.14, 33.94], [-4.82, 5.63, 32.85], [-4.33, 3.92, 31.57], [-3.1, 5.14, 30.28], [-4.81, 5.64, 29.2], [-4.31, 3.93, 26.91], [-4.81, 5.64, 24.63], [-3.1, 5.14, 23.56], [-4.32, 3.91, 22.25], [-4.81, 5.65, 20.98], [-3.11, 5.18, 19.9]], "relaxed_positions_A": [[-3.68, 3.68, 7.33], [-1.84, 5.52, 7.02], [-1.84, 5.52, 9.71], [-3.68, 3.68, 9.79], [-3.68, 3.68, 12.33], [-1.84, 5.52, 12.33], [-1.83, 5.52, 15.09], [-3.67, 3.69, 14.85], [-3.71, 3.7, 17.31], [-1.83, 5.51, 17.76], [-3.68, 7.36, 7.33], [-5.52, 5.52, 7.02], [-5.52, 5.52, 9.71], [-3.68, 7.36, 9.79], [0.0, 0.0, 12.33], [-5.52, 5.52, 12.33], [1.85, 1.86, 15.08], [-7.35, 3.69, 14.85], [-7.36, 3.66, 17.32], [-5.53, 5.52, 17.74], [-0.0, 3.68, 7.33], [-1.84, 1.84, 7.02], [-1.84, 1.84, 9.71], [-0.0, 3.68, 9.79], [0.0, 3.68, 12.33], [-1.84, 1.84, 12.33], [-1.86, 1.82, 15.09], [-0.01, 3.67, 14.86], [0.02, 3.68, 17.32], [-1.87, 1.83, 17.9], [0.81, 2.42, 36.24], [2.05, 3.67, 34.0], [0.33, 4.16, 32.91], [0.82, 2.45, 31.63], [2.05, 3.67, 30.34], [0.34, 4.17, 29.26], [0.84, 2.46, 26.97], [0.34, 4.17, 24.69], [2.05, 3.67, 23.61], [0.82, 2.45, 22.33], [0.33, 4.15, 21.05], [2.03, 3.67, 19.94], [-1.4, 4.63, 36.24], [-3.84, 2.2, 34.0], [-1.87, 6.37, 32.91], [-1.38, 4.66, 31.63], [-3.83, 2.2, 30.34], [-1.87, 6.38, 29.26], [-1.37, 4.67, 26.97], [-1.87, 6.38, 24.69], [-3.84, 2.2, 23.61], [-1.38, 4.65, 22.33], [-1.86, 6.37, 21.03], [-3.84, 2.16, 19.94], [-2.14, 1.69, 36.24], [-0.9, 2.93, 34.0], [-2.61, 3.43, 32.91], [-2.12, 1.71, 31.63], [-0.89, 2.94, 30.34], [-2.6, 3.43, 29.26], [-2.11, 1.72, 26.97], [-2.6, 3.43, 24.69], [-0.89, 2.93, 23.62], [-2.12, 1.7, 22.33], [-2.63, 3.43, 21.02], [-0.92, 2.91, 20.02], [-3.61, 6.84, 36.24], [-6.05, 4.4, 34.0], [-0.4, 1.22, 32.91], [-3.59, 6.86, 31.63], [-6.04, 4.41, 30.34], [-0.39, 1.23, 29.26], [-3.58, 6.87, 26.97], [-0.4, 1.22, 24.69], [-6.04, 4.41, 23.62], [-3.6, 6.87, 22.32], [-0.4, 1.2, 21.02], [-6.02, 4.4, 19.98], [-4.35, 3.9, 36.24], [-3.11, 5.14, 34.0], [-4.82, 5.63, 32.91], [-4.33, 3.92, 31.63], [-3.1, 5.15, 30.34], [-4.81, 5.64, 29.26], [-4.31, 3.93, 26.97], [-4.81, 5.64, 24.69], [-3.1, 5.14, 23.62], [-4.32, 3.91, 22.32], [-4.82, 5.65, 21.04], [-3.12, 5.18, 19.97]], "largest_force_eV_per_A": 0.039}, "run_times": ["structure search with the learned potential PET-MAD and D3 (90 atoms): 99 s on 16 vCPUs (AMD EPYC).", "r²SCAN+rVV10 relaxation of a slab in our DFT code, 5 runs (30 to 90 atoms): 21 to 345 s each on 16 vCPUs (AMD EPYC).", "r²SCAN+rVV10 single point of a slab in our DFT code, 5 runs (30 to 90 atoms): 29 to 160 s each on 16 vCPUs (AMD EPYC, Intel Xeon)."]}